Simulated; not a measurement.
{"formula": "Tl4WO5", "space_group": "I4/m", "property": "spin–orbit splittings at the band edges", "method": {"name": "r²SCAN with spin–orbit coupling", "program": "dft", "known_error": "In our tests on 11 semiconductors with no atom heavier than tellurium, r²SCAN's split-off energies were typically 5% under the measured ones (in Carrier and Wei, arXiv:cond-mat/0403409), while its gaps are usually too narrow, and its spin splittings have had only one test against measurement (Sakano et al., arXiv:1205.3005)."}, "notes": ["The bands, and so the gap, were made self-consistent with spin–orbit coupling, with no atom moved.", "The crystal has an inversion, which with time reversal keeps every level twofold, so no band's spins are split.", "Coordinates of k are in the reciprocal axes of the conventional cell.", "The remaining notes are on the crystal's structure and ground state.", "The gap in r²SCAN is typically 20 to 30% too narrow, by our tests.", "With spin–orbit coupling a gap in r²SCAN is usually too narrow, so it needn't be nearer the real one than the gap without."], "structure": {"cell": {"a": 9.654, "c": 3.894}, "sites": [["Tl", "8h", 0.2007, 0.4091, 0], ["W", "2a", 0, 0, 0], ["O", "2b", 0, 0, 0.5], ["O", "8h", 0.1427, 0.8616, 0]], "relaxed_in": "r²SCAN", "starting_structure": "a calculated one from the Alexandria database"}, "values": {"r²SCAN_gap_without_the_coupling_eV": 2.02, "r²SCAN_gap_with_the_coupling_eV": 1.89, "valence_top_at": "near k = (1, 0, 0.25)", "conduction_bottom_at": "Γ", "valence_spin_splitting_meV": 0, "valence_spin_splitting_coefficient_α_eV_Å": 0, "conduction_spin_splitting_meV": 0, "conduction_spin_splitting_coefficient_α_eV_Å": 0}, "ground_state": {"method": "r²SCAN", "program": "dft", "energy_above_hull_meV_per_atom": 11, "magnetic_order": "none"}, "notes_on_the_results": {"notes": ["Without the coupling, neither edge is a threefold level that lies clear of the other bands, so no split-off energy is given."]}, "run_times": {"this_property": ["r²SCAN+SOC single point with band energies (10 atoms, 48 k-points, with a search for the band edges over many further k-points): 8 s on 16 vCPUs (Intel Xeon)."]}}